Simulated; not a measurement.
{"formula": "SrCu3", "space_group": "Pmmn", "property": "relaxed structure and formation energy", "method": {"name": "r²SCAN", "program": "dft", "known_error": "On alloys and other crystals with few anions or none in our tests, it missed measured formation enthalpies by 0.05 eV per atom and volumes by 1.5% on average. Its competing phases and elements may have used any of our builds. Put on one zero, their energies agreed within 0.13 meV per atom in nine of ten, but about one magnetic run in fifty ended in another state."}, "notes": ["A learned potential took the relaxation's first steps, and DFT finished it. No distortion of lower symmetry was looked for, except any that an order of spins or orbitals brings, so the crystal may be unstable against one.", "The hull is built from a list of measured and predicted phases of these elements, in the same method. Most of those were relaxed by a learned potential and then loosely by DFT, which in a few left the potential's cell as it was.", "In our tests the cohesive energies of 22 transition metals missed by 0.4 eV per atom on average, and a compound carries its elements' errors in proportion.", "The states at the Fermi level are averaged over about 0.1 eV.", "A label such as Cu1 counts that element's sites, in the structure's order.", "The formation energy is relative to fcc Sr (ferromagnetic in r²SCAN, unlike the real metal; the moments lower that metal by about 8 meV per Sr atom) and fcc Cu."], "caution": "Some of these results are doubtful; see the notes after them.", "structure": {"origin_choice": 2, "cell": {"a": 4.161, "b": 6.623, "c": 5.696}, "sites": [["Sr", "2a", 0.25, 0.25, 0.118], ["Cu", "2b", 0.25, 0.75, 0.3632], ["Cu", "4e", 0.25, 0.0608, 0.5991]], "relaxed_in": "r²SCAN", "before_relaxation": {"source": "a calculated one from the Alexandria database", "space_group": "Pmmn", "origin_choice": 2, "cell": {"a": 4.254, "b": 6.504, "c": 5.78}, "sites": [["Sr", "2a", 0.25, 0.25, 0.1208], ["Cu", "2b", 0.25, 0.75, 0.3462], ["Cu", "4e", 0.25, 0.0571, 0.604]]}}, "values": {"formation_energy_eV_per_atom": -0.045, "energy_above_hull_meV_per_atom": 17, "cohesive_energy_eV_per_atom": 3.41, "band_gap_eV": 0.0, "states_at_fermi_level_per_eV_per_atom": 0.36, "unenhanced_sommerfeld_coefficient_mJ_per_K2_per_mol_of_atoms": 0.84, "density_g_per_cm3": 5.89, "volume_Å3_per_atom": 19.62, "magnetic_order": "none", "dimensions_of_bonding": 3, "is_polar": false, "nearest_neighbours_Å": {"Cu–Cu": 2.44, "Sr–Cu": 3.01}, "neighbours": {"Sr": "14 Cu at 3.01 to 3.61 Å", "Cu1": "6 Cu (4 at 2.44 and 2 at 2.46 Å) and 6 Sr (2 at 3.44, 2 at 3.59 and 2 at 3.61 Å) [distorted icosahedron]", "Cu2": "6 Cu at 2.44 to 2.51 Å and 4 Sr (1 at 3.01, 1 at 3.21 and 2 at 3.34 Å)"}, "lowest_mixture_of_other_formulas": [{"formula": "SrCu5", "space_group": "P6/mmm", "share_of_atoms": 0.75, "formation_energy_eV_per_atom": -0.048, "structure_is_from": "the Materials Project"}, {"formula": "SrCu", "space_group": "P6_3/mmc", "share_of_atoms": 0.25, "formation_energy_eV_per_atom": -0.076, "structure_is_from": "the Materials Project"}], "energy_above_that_mixture_meV_per_atom": 10}, "notes_on_the_results": {"notes": ["The crystal lies 17 meV per atom above another structure of this formula, one from OQMD in space group R-3m. That structure has a formation energy of −0.062 eV per atom and 19.7 Å³ per atom, and is listed with 4 atoms in its primitive cell. On its own mesh of k-points, that structure's gap is zero in r²SCAN.", "No lower state came from starting with parallel spins."]}, "run_times": {"relaxation_and_ground_state": ["The learned potential PET-MAD, first guess at the structure, which DFT may not use (8 atoms): 15 s on 4 vCPUs (AMD EPYC).", "r²SCAN single point, 5 runs (8 atoms): from 9 s (210 k-points, light settings) to 19 s (588 k-points) on 4 vCPUs (AMD EPYC), summing to 65 s.", "r²SCAN relaxation, 2 runs (8 atoms, 5 steps): 9 s (240 k-points) and 30 s (588 k-points) on 16 vCPUs.", "r²SCAN single point with band energies (8 atoms, 280 k-points, bands at 246 k-points): 11 s on 16 vCPUs (AMD EPYC).", "Together these used 19 vCPU-minutes."]}}